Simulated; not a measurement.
{"title": "The residual resistivity of Ru (hcp) with Ni on sites of Ru, 12.0 for each 100 of all its sites", "composition, at.%": {"Ru": 88.0, "Ni": 12.0}, "the perfect crystal": "Ru (hcp), P6_3/mmc (194)", "series": ["The residual resistivity of Ru (hcp) with Ni on sites of Ru", "The residual resistivity of Ru (hcp) with defects, about 12 for each 100 of all the crystal's sites", "The residual resistivity of metals with Ni on sites of the host, about 12 for each 100 of all the crystal's sites"], "method": "The Kubo–Greenwood formula, summed by our own script on the levels and velocities of plane-wave PAW DFT in VASP 6.6.1, in r²SCAN, PBEsol and LDA, all on structures that PBEsol relaxed at 400 eV on 2×2×2 k-points. Each method has one self-consistent run on each cell, on 8 other inequivalent k-points, at 400 eV, with a Gaussian smearing of 0.1 eV and the PBE PAW datasets Ni and Ru. These cells have no spin, since PBEsol, begun with parallel moments, had kept none over 0.15 μB by the end of its relaxation, though its iterations can lose weak ones. A periodic cell conducts perfectly by itself, so each one's conductivity, as a mean over directions, was summed with an added scattering rate η of 0.1 to 0.5 eV (a Lorentzian's half width), and fitted to 1/(ρ + aη) + cη. The result is the cells' mean ρ, and the extrapolation is our own. The atoms are at rest, so it leaves out phonons, as well as grain boundaries, surfaces, spin–orbit coupling and localisation beyond the cell.", "structures found by": "Three supercells of different shapes each had 192 Ru sites. In each, 23 random Ru atoms were replaced by Ni. Each cell was shaken and relaxed on the learned potential PET-MAD, and PBEsol then relaxed its atoms and its cell. The disorder is frozen in, and wasn't annealed. We didn't calculate whether the crystal would hold so much, or would hold it in this form, so a real film may instead have other defects, clusters or a second phase.", "our tests": "We compared about 680 of our results with about 3 defects for each 100 sites, in PBEsol, with the dilute limit by another method and program, which they needn't match exactly. In hosts with ample carriers, about 530 defects with no spin gave a median of 0.99 times that limit, with four fifths between 0.78 and 1.22 times, and all between 0.3 and 2.5. Another 70 weak scatterers, whose limit is under 5 µΩ·cm, gave 0.8 to 2.3 times, and 34 that were run with spin 0.2 to 1.9. In semimetals and other hosts with few carriers, 46 gave 0.1 to 3.3 times. That leaves out the cases that we call unresolved and ten whose guests lay in another place, and no larger amount was compared. The functionals share these errors, so their spread is no bound on them.", "lab check": "This method narrowly passed its lab check on crystals. r²SCAN (or PBEsol, for three with moments) was off by a factor of 1.32 on average, where our limit for passing is 1.35, against the measured residual resistivities of 21 crystals with 2 to 26% of vacancies or solutes. It gave 0.6 to 1.3 times the measured value, but 3.5 times for one nitride whose perfect crystal is unstable. It put in the right order all ten pairs that differ only in amount, and whose measured values differ by over 20%. None had interstitials or exchanged atoms, and none was of NiAl, TiN, Ru, Mo, Rh or Ir.", "results": {"r²SCAN": {"the residual resistivity, in µΩ·cm": 28.4, "the same from each cell alone, µΩ·cm": [25.1, 29.6, 30.6], "the same from η of 0.2 to 0.6 eV, µΩ·cm": 29.6, "the same for the perfect crystal, which should give zero, µΩ·cm": 0.3, "states at the Fermi level, per eV and atom": 0.86, "the perfect crystal's states there": 0.83}, "PBEsol": {"the residual resistivity, in µΩ·cm": 29.1, "the same from each cell alone, µΩ·cm": [27.0, 29.6, 30.6], "the same from η of 0.2 to 0.6 eV, µΩ·cm": 30.2, "the same for the perfect crystal, which should give zero, µΩ·cm": 0.3, "states at the Fermi level, per eV and atom": 0.89, "the perfect crystal's states there": 0.85}, "LDA": {"the residual resistivity, in µΩ·cm": 28.4, "the same from each cell alone, µΩ·cm": [25.5, 29.3, 30.3], "the same from η of 0.2 to 0.6 eV, µΩ·cm": 29.6, "the same for the perfect crystal, which should give zero, µΩ·cm": 0.3, "states at the Fermi level, per eV and atom": 0.89, "the perfect crystal's states there": 0.86}}, "the methods' range, as % of their mean": 2, "the resistivity over the number of defects for each 100 of all the sites, µΩ·cm": {"r²SCAN": 2.4, "PBEsol": 2.4, "LDA": 2.4}, "each element's rough share of the states at the Fermi level within the atoms' spheres, in r²SCAN, %": {"Ru": 85, "Ni": 15}, "the relaxed cells, in PBEsol": {"density, g/cm³": 12.3, "the perfect crystal's density, g/cm³": 12.7, "swelling over the perfect crystal with as many sites, % by volume (unsure by 0.5 points or more)": -2.3, "the largest principal strain of any cell against the perfect crystal, at equal volumes, % (unsure by up to 2 points)": 0.2, "rms move of the atoms from their sites, Å": 0.03, "shortest and typical distance from an atom of the first element to the nearest of the second, Å": {"Ni–Ni": [2.56, 2.63], "Ni–Ru": [2.55, 2.58], "Ru–Ru": [2.56, 2.6]}}, "the first cell": {"vectors, Å": [[5.323, -9.226, -8.423], [10.644, 0.002, 8.421], [-5.334, -9.243, 8.434]], "atoms, Å": [["Ni", -0.02, -12.32, 1.06], ["Ni", 4.01, -14.66, 5.28], ["Ni", 5.31, -12.33, 5.27], ["Ni", 4.0, -9.99, 1.05], ["Ni", 4.01, -9.99, 5.26], ["Ni", 4.0, -8.48, 3.17], ["Ni", 2.66, -7.67, 9.48], ["Ni", 7.93, -16.92, 5.28], ["Ni", 6.66, -8.47, -1.03], ["Ni", 5.31, -6.17, 3.16], ["Ni", 5.31, -6.15, 7.38], ["Ni", 9.29, -14.61, 5.26], ["Ni", 7.99, -12.3, 1.08], ["Ni", 6.67, -8.46, -5.26], ["Ni", 10.62, -10.78, 3.15], ["Ni", 10.63, -10.78, 7.37], ["Ni", 7.99, -7.7, -3.16], ["Ni", 6.65, -3.85, 3.17], ["Ni", 10.62, -12.3, 1.06], ["Ni", 10.64, -10.77, -1.05], ["Ni", 6.64, -0.73, 5.27], ["Ni", 11.95, -8.49, -1.06], ["Ni", 1.33, -3.85, -1.05], ["Ru", 1.33, -14.6, 1.08], ["Ru", 2.67, -15.4, 3.18], ["Ru", 1.33, -13.05, 3.18], ["Ru", 0.02, -12.33, 5.28], ["Ru", 1.32, -13.1, 7.39], ["Ru", -1.32, -10.01, 5.28], ["Ru", 0.0, -10.78, 7.39], ["Ru", -2.68, -7.69, 5.27], ["Ru", -1.34, -8.48, 7.39], ["Ru", 2.64, -16.92, 1.07], ["Ru", 3.96, -17.7, 3.18], ["Ru", 5.3, -15.41, 7.36], ["Ru", 2.67, -12.29, 1.07], ["Ru", 4.0, -13.12, 3.18], ["Ru", 2.69, -12.32, 5.28], ["Ru", 4.0, -13.13, 7.37], ["Ru", 1.33, -10.04, 1.07], ["Ru", 2.71, -10.73, 3.17], ["Ru", 1.35, -10.02, 5.27], ["Ru", 2.68, -10.76, 7.39], ["Ru", 1.33, -9.99, 9.49], ["Ru", 2.63, -10.78, 11.59], ["Ru", 0.0, -7.7, 1.05], ["Ru", 1.34, -8.47, 3.16], ["Ru", -0.01, -7.7, 5.26], ["Ru", 1.34, -8.46, 7.37], ["Ru", 0.01, -7.68, 9.51], ["Ru", 1.35, -8.45, 11.61], ["Ru", -1.34, -5.38, 5.27], ["Ru", 0.02, -6.16, 7.4], ["Ru", 3.99, -14.62, 1.08], ["Ru", 5.3, -15.39, 3.19], ["Ru", 2.66, -12.3, -3.16], ["Ru", 4.0, -13.06, -1.04], ["Ru", 6.65, -14.61, 5.26], ["Ru", 7.99, -15.39, 7.36], ["Ru", 5.31, -12.3, 1.08], ["Ru", 6.62, -13.05, 3.18], ["Ru", 6.63, -13.07, 7.36], ["Ru", 5.31, -12.31, 9.47], ["Ru", 6.63, -13.09, 11.58], ["Ru", 3.98, -10.0, -3.15], ["Ru", 5.32, -10.75, -1.06], ["Ru", 5.29, -10.77, 3.17], ["Ru", 5.32, -10.79, 7.36], ["Ru", 3.99, -10.0, 9.47], ["Ru", 5.31, -10.77, 11.59], ["Ru", 2.68, -7.69, -3.16], ["Ru", 4.01, -8.47, -1.05], ["Ru", 2.67, -7.72, 1.06], ["Ru", 2.67, -7.71, 5.28], ["Ru", 3.99, -8.46, 7.36], ["Ru", 3.92, -8.46, 11.59], ["Ru", 9.27, -17.69, 7.37], ["Ru", 1.33, -5.39, 1.06], ["Ru", 2.69, -6.17, 3.17], ["Ru", 1.34, -5.4, 5.28], ["Ru", 2.68, -6.15, 7.38], ["Ru", 6.66, -14.6, 1.09], ["Ru", 7.99, -15.4, 3.17], ["Ru", 0.0, -3.09, 1.06], ["Ru", 1.35, -3.87, 3.17], ["Ru", 5.34, -12.29, -3.15], ["Ru", 6.66, -13.07, -1.04], ["Ru", 9.3, -14.62, 9.49], ["Ru", 0.0, -15.41, 3.17], ["Ru", 7.96, -12.31, 5.25], ["Ru", 9.31, -13.1, 7.37], ["Ru", 7.98, -12.32, 9.46], ["Ru", -1.31, -13.09, 3.17], ["Ru", 6.62, -10.0, 1.07], ["Ru", 7.98, -10.78, 3.15], ["Ru", 6.63, -10.03, 5.26], ["Ru", 7.98, -10.76, 7.36], ["Ru", 6.64, -10.0, 9.47], ["Ru", 7.98, -10.77, 11.58], ["Ru", 6.61, -9.99, 13.69], ["Ru", -2.68, -10.78, 7.38], ["Ru", 5.39, -7.72, -3.16], ["Ru", 5.31, -7.71, 1.07], ["Ru", 6.62, -8.46, 3.16], ["Ru", 5.29, -7.66, 5.27], ["Ru", 6.63, -8.47, 7.35], ["Ru", 5.28, -7.66, 9.48], ["Ru", 6.63, -8.47, 11.58], ["Ru", 5.27, -7.68, 13.69], ["Ru", -4.02, -8.47, 7.39], ["Ru", 4.0, -5.39, -3.15], ["Ru", 5.34, -6.18, -1.05], ["Ru", 4.01, -5.39, 1.06], ["Ru", 4.04, -5.37, 5.27], ["Ru", 3.99, -5.37, 9.49], ["Ru", 5.3, -6.14, 11.58], ["Ru", 10.62, -15.38, 7.38], ["Ru", -2.67, -12.34, 5.27], ["Ru", 4.0, -3.86, -1.04], ["Ru", 2.66, -3.09, 1.07], ["Ru", 4.02, -3.83, 3.17], ["Ru", 2.66, -3.08, 5.29], ["Ru", 4.0, -3.8, 7.39], ["Ru", 9.31, -13.06, 3.16], ["Ru", 1.33, -0.76, 1.04], ["Ru", 2.66, -1.54, 3.18], ["Ru", 6.68, -9.94, -3.15], ["Ru", 8.0, -10.78, -1.03], ["Ru", -0.01, -16.94, 1.05], ["Ru", 10.61, -12.27, 5.26], ["Ru", 1.3, -13.06, -1.04], ["Ru", 9.33, -10.04, 1.04], ["Ru", 9.33, -10.01, 5.25], ["Ru", 9.35, -10.02, 9.47], ["Ru", 0.0, -10.81, 3.16], ["Ru", 9.3, -8.47, -1.05], ["Ru", 7.96, -7.73, 1.05], ["Ru", 9.29, -8.45, 3.15], ["Ru", 7.97, -7.71, 5.26], ["Ru", 9.32, -8.46, 7.37], ["Ru", 7.96, -7.69, 9.47], ["Ru", -1.33, -8.47, 3.15], ["Ru", 1.36, -14.62, 5.27], ["Ru", 8.0, -6.2, -1.05], ["Ru", 6.64, -5.4, 1.04], ["Ru", 7.96, -6.16, 3.16], ["Ru", 6.6, -5.41, 5.26], ["Ru", 7.95, -6.16, 7.36], ["Ru", 6.62, -5.39, 9.48], ["Ru", 7.96, -6.14, 11.58], ["Ru", 11.95, -14.61, 5.27], ["Ru", 2.64, -15.37, -1.04], ["Ru", 5.35, -3.07, 1.06], ["Ru", 5.33, -3.03, 5.27], ["Ru", 6.62, -3.84, 7.36], ["Ru", 11.95, -13.06, 3.17], ["Ru", -1.34, -10.02, 9.51], ["Ru", 5.36, -1.52, 3.18], ["Ru", 9.34, -9.99, -3.15], ["Ru", 11.92, -10.04, 5.28], ["Ru", 2.66, -10.76, -1.05], ["Ru", 10.64, -7.72, 1.04], ["Ru", 11.98, -8.48, 3.15], ["Ru", 10.64, -7.7, 5.26], ["Ru", 1.34, -8.47, -1.05], ["Ru", 9.31, -5.39, 1.04], ["Ru", 10.62, -6.16, 3.14], ["Ru", 9.29, -5.36, 5.26], ["Ru", 10.63, -6.15, 7.36], ["Ru", 9.31, -5.38, 9.47], ["Ru", 0.02, -6.16, 3.17], ["Ru", 2.64, -12.32, 9.47], ["Ru", 9.3, -3.84, 3.15], ["Ru", 7.94, -3.07, 5.27], ["Ru", 9.29, -3.83, 7.36], ["Ru", 7.96, -3.08, 9.47], ["Ru", -1.32, -3.83, 3.16], ["Ru", 7.93, -1.54, 7.37], ["Ru", 11.92, -10.03, 1.03], ["Ru", 13.27, -10.77, 3.15], ["Ru", 5.32, -16.95, 5.28], ["Ru", 13.28, -7.7, 1.03], ["Ru", 4.0, -8.46, -5.27], ["Ru", 6.63, -14.63, 9.46], ["Ru", 13.3, -6.17, 3.15], ["Ru", 11.97, -5.37, 5.26], ["Ru", 2.66, -6.17, -1.04], ["Ru", 10.65, -3.06, 5.25], ["Ru", 3.94, -10.0, 13.71], ["Ru", 10.63, -1.54, 7.36], ["Ru", 14.62, -9.99, 1.05], ["Ru", 5.32, -10.75, -5.26]]}, "run_times": ["relaxations with the learned potential PET-MAD, and not DFT, 4 runs (192 atoms): 36 to 61 s each on 4 vCPUs (AMD EPYC).", "PBEsol test for moments, in VASP, 3 runs (192 atoms): 2,674 to 5,088 s each on 32 vCPUs (AMD EPYC, Intel Xeon).", "PBEsol relaxation, in VASP, 4 runs (192 atoms): 1,174 to 3,894 s each on 32 vCPUs (AMD EPYC, Intel Xeon).", "r²SCAN single point with optical matrix elements, in VASP, 6 runs (192 atoms): 1,785 to 9,115 s each on 32 vCPUs (AMD EPYC, Intel Xeon).", "PBEsol single point with optical matrix elements, in VASP, 6 runs (192 atoms): 1,512 to 7,554 s each on 32 vCPUs (AMD EPYC).", "LDA single point with optical matrix elements, in VASP, 6 runs (192 atoms): 1,938 to 5,594 s each on 32 vCPUs (AMD EPYC)."]}